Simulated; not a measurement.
{"formula": "SnPO3F", "space_group": "P2_1/c", "property": "point defect", "of": {"defect": "Pr on Sn's site"}, "method": {"name": "HSE06 supercell at one k-point, with the atoms held where r²SCAN+rVV10 left them after a search in PBEsol, and corrected for its size, with the 4f electrons of Pr held in the core, as many as Pr³⁺ has", "program": "VASP 6.6.1, with our DFT code for the band gap and the permittivities, and pydefect 0.10.1 for the correction", "known_error": "This sort of defect wasn't checked systematically, but donors' levels deeper than 0.1 eV were 0.3 eV from measured ones on average, and anion vacancies' 0.5 eV; any level at which the 4f shell of Pr gains or loses an electron is missing, and so is any charge that needs one."}, "notes": ["Charges from +1 to −1 were calculated, in a supercell of 96 atoms whose images lie 10.3 Å apart. There, at one mean-value k-point, away from Γ, VASP relaxed eleven defect structures with PBEsol, and then, with r²SCAN+rVV10, the best at each charge that the defect held. A relaxation stops, often at its first step in the second functional, once it is predicted to gain under 4 meV more in the first or 8 meV in the second, and that gain is counted. One that runs out of steps may have up to 50 meV left. The size correction (after Kumagai and Oba) uses a static permittivity of 7.8 to 8.9 by axis.", "The 4f electrons of Pr are held in the core, so any band edge, level or trapping that they would bring is left out.", "This Pr has its usual valence at a charge of +1, so at −1 the last electrons may be trapped on the host's atoms beside it. Only the nearest neighbours are listed, so longer bonds may be left out.", "The remaining notes are on the crystal's structure and ground state.", "The gap in r²SCAN+rVV10 is typically 20 to 30% too narrow, by our tests."], "caution": "Some of these results are doubtful; see the notes after them.", "values": {"host_band_gap_eV": 4.45, "stable_charges": [1, -1], "further_charges_may_be_stable": true, "transition_levels": [{"charges": "+1/-1", "above_valence_band_eV": 3.75, "below_conduction_band_eV": 0.71}]}, "structure": {"cell": {"a": 4.623, "b": 12.443, "c": 6.099, "beta": 98.1}, "sites": [["Sn", "4e", 0.0289, 0.1249, 0.2655], ["P", "4e", 0.4029, 0.6483, 0.8419], ["O", "4e", 0.2132, 0.7302, 0.7071], ["O", "4e", 0.2401, 0.5752, 0.9829], ["O", "4e", 0.3138, 0.1948, 0.5387], ["F", "4e", 0.4998, 0.5718, 0.6614]], "relaxed_in": "r²SCAN+rVV10", "starting_structure": "a calculated one from the Materials Project"}, "ground_state": {"method": "r²SCAN+rVV10", "program": "our DFT code", "energy_above_hull_meV_per_atom": 0, "magnetic_order": "none"}, "notes_on_the_results": {"notes": ["VASP then ran HSE06 on three of the defect's structures and on the perfect cell, with the atoms held. Those are the states that were stable in r²SCAN or might become so, and the hybrid hasn't tested any other charge. The valence-band top is the perfect cell's highest level, moved by r²SCAN's step from its k-point to the true top, and the gap of 4.5 eV is HSE06's by our DFT code. These values leave out spin–orbit coupling, which narrows the ground state's gap by 0.02 eV.", "As the Fermi level rises through the gap, the defect's charge goes from +1 to −1. (+1/−1) lies 3.75 eV above the valence-band top and 0.71 eV below the conduction-band bottom. It takes more than one electron at once, but there the charge 0 lies 0.03 eV higher, so near that a negative U isn't shown.", "Counting from the valence-band top, the study from r²SCAN+rVV10's energies, in the same gap, has (+1/0) at 3.10 eV; (0/−1) unsettled at 4.24 eV. That study's energy at a charge of 0 isn't plain r²SCAN's, whose self-interaction tends to spread a carrier. The trapped electron's energy is taken from its orbital, as calculated in the same structure without that carrier.", "At a charge of +1, it has 6 O at 2.29 to 2.69 Å, where Sn had 3 O at 2.14 to 2.20 Å. At a charge of −1, it has 6 O at 2.30 to 2.67 Å, where Sn had 3 O at 2.14 to 2.20 Å, and lies 0.3 Å off the site, and 2 Sn atoms have moved 0.7 to 0.9 Å off their sites.", "At a charge of 0, HSE06 leaves a force of 0.9 eV/Å, net of any in the perfect cell, on an atom of a localised state that misses being stable by 0.03 eV, so that state might gain up to some tenths of an eV by relaxing. With self-interaction taken out, the study in r²SCAN traps an electron 1.36 eV from the conduction-band bottom, at a charge of 0. Methods can differ by half an eV or more on such a carrier, even on one structure.", "HSE06 often makes so wide a gap too narrow, by a few tenths of an eV or, in the widest, by over 2 eV, so levels may lie further from one edge or both than is given, and one just inside the true gap may be missed."]}, "run_times": {"this_property": ["Our DFT code, r²SCAN single point (24 atoms, 24 k-points): 14 s on 4 vCPUs (AMD EPYC).", "Our DFT code, r²SCAN single point (24 atoms, 112 k-points): 11 s on 16 vCPUs (AMD EPYC).", "Our DFT code, r²SCAN single point with band energies, 3 runs (24 atoms): from 7 s (24 k-points, bands at 24 k-points) to 13 s (56 k-points, bands at 4 k-points) on 16 vCPUs (AMD EPYC), summing to 33 s.", "Our DFT code, HSE06 single point with band energies (24 atoms, 18 k-points, bands at 1 k-point): 2.1 min on 16 vCPUs (AMD EPYC).", "Our DFT code, r²SCAN DFPT Γ-point phonons, permittivity and Born charges with their ground state (24 atoms, 24 k-points, further k-points of its own for the field's response): 65 s on 16 vCPUs (AMD EPYC).", "pydefect, finite-size charge corrections, 18 runs: 2 to 5 s each on 4 vCPUs (AMD EPYC), summing to 56 s.", "Its runs, timed or not, include those on the perfect crystal, and the semilocal search for the defect's structures."]}}